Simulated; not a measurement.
{"material": "amorphous SiO₂/largely crystalline HfO₂ with an oxide layer of 50% Nd and 50% Sc", "family": "dipole layers between amorphous silica and largely crystalline hafnia", "design": {"dopant": "Sc", "codopant": "Nd", "share": 50}, "added_cations_1e14_per_cm2": {"Nd": 3.63, "Sc": 3.63}, "method": "Learned potentials made this structure. NEP89 quenched the two films, and PET-MAD relaxed them, and then, with every mass set to 25 u, melted the middle of the stack at 5000 K, held it at 3200 K for 4.5 ps, cooled it to 1400 K in 9 ps and then to 100 K, and relaxed it. r²SCAN in our DFT code at 500 eV (PAW, Γ point, dipole correction) then relaxed it for up to 12 steps, towards 0.12 eV/Å. Atoms tagged 0 stayed where the potentials put them, and those tagged 2 moved as one body. The undoped stacks' and crystalline oxides' values were calculated beforehand in our DFT code, with the same PAW files. A threshold shift is the vacuum step of a blank, which is the same stack with a layer of HfO₂, less this stack's. The learned potential is poor for open 4f shells, so it melted La in place of Nd, and only the DFT relaxation tells the two apart. There Nd is trivalent, with its 4f electrons held in the core, so their levels are left out of the gap.", "check_against_measurements": "This method missed its check: for six elements, differences between mean shifts were 0.32 V off, where 0.25 was allowed and predicting no change gives 0.44. That supports a large change's direction, and not its size. The other quantities are unchecked. No measured shift was compared for Nd. Measured with Sc alone, in other stacks: −0.05 V for a whole film of its oxide, with fixed charge taken out (Adachi et al., ECS Transactions 11(4), 157, 2007).", "limits": "There is no silicon channel, gate metal or fixed charge, and the layer was put at the interface by hand. The potentials have no explicit long-range electrostatics. PET-MAD's energies favour large dipoles more than r²SCAN's do, so it probably exaggerates differences between layers. The slab's free faces can set its gap. The melt's height is fixed by an assumed volume for each oxide, which the added thickness mostly repeats.", "note": "This is one small glass. Its step scatters from glass to glass by 0.6 to 1.2 V, depending on the layer, so only the mean of many is a prediction. A state's shares are as our DFT code divides it among the atoms, and another division would give other shares.", "caution": "Some of these results are doubtful; see the notes after them.", "zero_of_the_shifts": "The blank only adds HfO₂ to HfO₂, which should shift nothing, yet its vacuum step lies 0.26 ± 0.05 V from that of the stack with no layer, for an unknown cause. So the zero of these shifts is unsure by about that much, and those from the blank were mostly more negative than the measured ones.", "threshold_shift_of_all_cells_V": {"mean": -0.433, "standard_error": 0.063, "cells": 128, "mean_from_the_stack_with_no_layer": -0.168}, "r2SCAN": {"vacuum_step_hafnia_less_silica_eV": -1.391, "slab_gap_eV": 4.182, "highest_filled_state_shares": {"Si": 0.01, "O": 0.94, "Hf": 0.01, "Nd": 0.01, "Sc": 0.02}, "lowest_empty_state_shares": {"Si": 0.0, "O": 0.29, "Hf": 0.21, "Nd": 0.01, "Sc": 0.5}, "threshold_shift_V": -0.913, "largest_force_left_eV_per_angstrom": 1.22, "dopants": {"Nd": {"effective_coordination_number": 5.82, "oxygen_bond_angstrom": 2.406, "share_of_its_oxygens_on_Si": 0.39, "share_of_its_oxygens_on_Hf": 0.5}, "Sc": {"effective_coordination_number": 5.25, "oxygen_bond_angstrom": 2.11, "share_of_its_oxygens_on_Si": 0.29, "share_of_its_oxygens_on_Hf": 0.59}}, "Si_O_Si_bridges": 42, "oxygens_on_one_Si": 12, "O_O_bonds": 0}, "structure_from_the_learned_potentials": {"cell_angstrom": [10.5, 10.5, 29.0], "elements": "Si O Si Si Si O O Si O O Si O O O O O Si O Si O O O O Si O Si Si O O O O Si O O O Si Si Si O O O Si Si Si Si O Si O O O O O O Si O O Si O O O O O O O O O Si O O Si O O Hf Hf O O O O Hf O Hf O O O O O O O Hf O O O O Hf Hf O O O Hf Hf O O Hf Hf O O O Hf O O O O O O O Hf Hf O Hf O O O O O O O O Hf O Hf O Hf Hf O O Hf O Hf O Hf O Hf Hf O Nd O O Sc Nd O O O O O Nd Sc Sc O Sc Nd O O O O", "tags": "00010100000110000111010101100011010000111011011010101100001101001110101121222121112211121121222212212221221122112221221111221112121121122122111111111111111111111111", "positions_angstrom": [[4.517, 4.554, 6.223], [3.075, 4.313, 6.916], [4.161, 9.939, 6.24], [5.156, 9.852, 11.047], [8.043, 7.101, 6.306], [4.529, 0.584, 10.165], [4.951, 3.144, 5.567], [3.866, 0.668, 8.721], [1.1, 3.578, 8.583], [8.564, 9.489, 8.672], [5.426, 1.963, 6.584], [10.256, 6.65, 12.748], [8.427, 0.36, 11.215], [9.339, 2.092, 8.311], [1.422, 2.11, 6.476], [8.844, 5.83, 5.709], [1.598, 0.598, 7.057], [5.17, 10.465, 12.526], [0.858, 8.862, 15.013], [6.595, 9.255, 10.475], [9.036, 8.365, 6.368], [10.421, 4.926, 14.896], [6.899, 2.22, 7.149], [5.992, 5.465, 11.086], [2.257, 0.732, 8.535], [3.358, 4.96, 12.251], [8.216, 9.519, 10.319], [7.51, 6.721, 7.803], [4.508, 1.939, 7.938], [8.569, 0.456, 6.414], [3.046, 6.352, 11.487], [10.409, 8.188, 12.256], [5.689, 4.797, 7.33], [5.749, 7.109, 14.997], [2.621, 10.382, 6.021], [6.006, 6.187, 8.102], [9.541, 4.578, 6.425], [8.461, 1.982, 6.93], [1.433, 7.365, 15.172], [5.637, 6.176, 9.687], [9.242, 8.492, 11.139], [9.264, 9.726, 7.204], [6.541, 6.1, 13.967], [9.517, 5.671, 13.805], [1.624, 3.633, 7.03], [9.741, 1.439, 13.246], [8.269, 1.2, 12.619], [5.227, 0.574, 5.769], [3.997, 8.698, 10.952], [0.638, 4.596, 6.166], [10.342, 9.014, 13.686], [5.017, 7.252, 7.381], [0.661, 2.161, 15.771], [2.955, 7.896, 11.902], [9.304, 4.631, 8.058], [4.519, 5.859, 5.232], [5.155, 7.275, 5.755], [0.322, 10.137, 7.249], [6.3, 6.417, 12.397], [3.36, 8.179, 13.449], [6.736, 7.377, 5.371], [4.842, 4.459, 11.651], [4.384, 8.617, 5.334], [4.37, 9.854, 7.88], [1.405, 8.416, 11.641], [9.697, 3.493, 10.523], [8.431, 3.816, 11.493], [8.979, 3.137, 5.908], [10.45, 9.223, 16.298], [10.008, 3.449, 8.943], [2.26, 3.877, 11.94], [7.567, 2.568, 12.018], [3.812, 2.861, 22.248], [2.044, 6.448, 19.655], [9.055, 1.45, 21.762], [3.814, 1.489, 23.722], [2.064, 3.979, 21.945], [3.89, 8.185, 16.559], [0.313, 2.865, 22.243], [3.694, 0.092, 19.857], [5.466, 1.09, 19.679], [4.677, 0.184, 15.27], [5.56, 1.451, 21.762], [3.809, 6.749, 23.693], [9.119, 10.44, 18.105], [0.403, 0.065, 19.823], [7.292, 0.141, 19.817], [2.067, 9.236, 21.934], [5.618, 6.432, 19.564], [5.695, 2.465, 18.22], [7.312, 4.31, 23.766], [0.251, 7.81, 20.141], [3.808, 4.307, 23.768], [0.315, 8.119, 22.214], [5.56, 5.457, 23.332], [9.06, 3.976, 21.951], [2.149, 2.69, 18.005], [3.818, 9.545, 23.752], [9.065, 0.195, 23.34], [0.26, 9.13, 18.396], [5.56, 3.977, 21.956], [0.314, 4.31, 23.76], [7.315, 8.116, 22.218], [3.935, 3.738, 17.955], [0.311, 6.749, 23.686], [5.558, 6.704, 21.74], [5.765, 4.961, 17.765], [7.31, 3.711, 18.536], [5.569, 9.234, 21.937], [2.064, 6.709, 21.736], [8.15, 6.405, 14.402], [8.494, 5.22, 17.577], [7.309, 1.491, 23.723], [0.316, 9.547, 23.752], [0.314, 1.49, 23.713], [9.159, 1.318, 19.649], [3.816, 8.117, 22.215], [7.309, 6.75, 23.694], [9.086, 6.445, 19.614], [2.988, 1.742, 13.928], [0.294, 2.569, 20.104], [1.903, 10.087, 14.94], [9.056, 6.706, 21.736], [7.319, 9.546, 23.757], [7.438, 2.611, 20.182], [3.763, 5.348, 19.436], [6.233, 7.451, 17.851], [2.064, 5.457, 23.324], [7.268, 7.846, 20.102], [7.309, 2.863, 22.249], [3.825, 2.622, 20.021], [7.439, 9.172, 18.413], [9.062, 5.457, 23.326], [3.942, 7.843, 19.964], [5.446, 9.97, 18.073], [5.567, 0.195, 23.341], [2.068, 1.453, 21.76], [3.226, 6.604, 15.394], [9.064, 9.234, 21.934], [2.067, 0.195, 23.338], [7.472, 9.458, 16.351], [2.027, 1.403, 19.615], [3.57, 9.138, 18.373], [4.029, 2.77, 16.176], [5.255, 2.437, 14.249], [9.079, 4.43, 12.833], [2.858, 5.257, 16.824], [5.601, 9.102, 15.944], [9.066, 0.584, 15.695], [0.368, 5.41, 19.214], [9.092, 7.856, 18.222], [7.317, 5.285, 19.885], [8.877, 2.549, 17.931], [6.346, 4.658, 14.67], [0.955, 2.951, 13.479], [6.965, 6.082, 16.584], [3.551, 10.259, 13.727], [2.098, 10.498, 17.844], [2.488, 1.372, 16.086], [0.261, 4.085, 17.152], [7.402, 4.763, 10.727], [1.908, 7.853, 18.255], [7.381, 0.873, 13.943], [3.508, 5.248, 13.863]]}, "structure_after_r2SCAN": {"cell_angstrom": [10.5, 10.5, 29.0], "elements": "Si O Si Si Si O O Si O O Si O O O O O Si O Si O O O O Si O Si Si O O O O Si O O O Si Si Si O O O Si Si Si Si O Si O O O O O O Si O O Si O O O O O O O O O Si O O Si O O Hf Hf O O O O Hf O Hf O O O O O O O Hf O O O O Hf Hf O O O Hf Hf O O Hf Hf O O O Hf O O O O O O O Hf Hf O Hf O O O O O O O O Hf O Hf O Hf Hf O O Hf O Hf O Hf O Hf Hf O Nd O O Sc Nd O O O O O Nd Sc Sc O Sc Nd O O O O", "tags": "00010100000110000111010101100011010000111011011010101100001101001110101121222121112211121121222212212221221122112221221111221112121121122122111111111111111111111111", "positions_angstrom": [[4.517, 4.554, 6.223], [3.075, 4.313, 6.916], [4.161, 9.939, 6.24], [5.136, 9.64, 10.844], [8.043, 7.101, 6.306], [4.564, 0.541, 10.164], [4.951, 3.144, 5.567], [3.866, 0.668, 8.721], [1.1, 3.578, 8.583], [8.564, 9.489, 8.672], [5.426, 1.963, 6.584], [10.214, 6.361, 12.412], [8.247, -0.012, 11.263], [9.339, 2.092, 8.311], [1.422, 2.11, 6.476], [8.844, 5.83, 5.709], [1.598, 0.598, 7.057], [5.298, 10.028, 12.39], [0.78, 8.836, 14.543], [6.486, 8.993, 10.182], [9.036, 8.365, 6.368], [10.654, 4.754, 14.547], [6.899, 2.22, 7.149], [6.011, 5.352, 11.008], [2.257, 0.732, 8.535], [3.309, 4.896, 11.962], [8.101, 9.267, 10.215], [7.51, 6.721, 7.803], [4.508, 1.939, 7.938], [8.569, 0.456, 6.414], [3.107, 6.248, 11.088], [10.319, 7.899, 11.911], [5.689, 4.797, 7.33], [5.958, 6.948, 14.791], [2.621, 10.382, 6.021], [6.006, 6.187, 8.102], [9.541, 4.578, 6.425], [8.461, 1.982, 6.93], [1.36, 7.365, 14.846], [5.653, 6.141, 9.664], [9.099, 8.141, 10.865], [9.264, 9.726, 7.204], [6.619, 5.871, 13.784], [9.595, 5.435, 13.577], [1.624, 3.633, 7.03], [9.626, 1.273, 13.076], [8.146, 0.994, 12.511], [5.227, 0.574, 5.769], [3.825, 8.69, 10.631], [0.638, 4.596, 6.166], [10.225, 8.802, 13.266], [5.017, 7.252, 7.381], [0.72, 2.071, 15.354], [2.858, 7.758, 11.54], [9.304, 4.631, 8.058], [4.519, 5.859, 5.232], [5.155, 7.275, 5.755], [0.322, 10.137, 7.249], [6.379, 6.352, 12.24], [3.255, 8.067, 13.082], [6.736, 7.377, 5.371], [4.825, 4.329, 11.486], [4.384, 8.617, 5.334], [4.37, 9.854, 7.88], [1.285, 8.152, 11.252], [9.713, 3.381, 10.519], [8.365, 3.61, 11.408], [8.979, 3.137, 5.908], [10.427, 9.338, 15.813], [10.008, 3.449, 8.943], [2.161, 3.872, 11.646], [7.486, 2.32, 11.782], [3.961, 2.956, 21.633], [2.258, 6.513, 19.013], [9.204, 1.546, 21.148], [3.963, 1.584, 23.108], [2.214, 4.074, 21.331], [4.028, 8.356, 15.886], [0.462, 2.96, 21.629], [3.843, 0.174, 19.249], [5.575, 1.258, 19.047], [4.486, 0.312, 14.872], [5.709, 1.546, 21.147], [3.959, 6.844, 23.079], [9.158, 10.424, 17.658], [0.532, 0.154, 19.215], [7.366, 0.295, 19.322], [2.216, 9.331, 21.319], [5.74, 6.465, 19.003], [5.834, 2.611, 17.552], [7.461, 4.405, 23.152], [0.319, 7.91, 19.49], [3.958, 4.402, 23.154], [0.464, 8.214, 21.6], [5.709, 5.552, 22.717], [9.21, 4.071, 21.337], [2.347, 2.723, 17.44], [3.967, 9.64, 23.138], [9.214, 0.29, 22.725], [0.373, 9.184, 17.84], [5.709, 4.072, 21.342], [0.463, 4.405, 23.146], [7.464, 8.211, 21.604], [4.102, 3.867, 17.343], [0.46, 6.844, 23.071], [5.707, 6.799, 21.125], [6.02, 5.2, 17.204], [7.447, 3.886, 17.861], [5.718, 9.329, 21.322], [2.213, 6.804, 21.121], [8.264, 6.156, 14.259], [8.807, 5.277, 17.108], [7.458, 1.586, 23.109], [0.465, 9.642, 23.138], [0.463, 1.585, 23.099], [9.245, 1.422, 19.062], [3.965, 8.212, 21.601], [7.458, 6.845, 23.08], [9.272, 6.459, 19.031], [2.948, 1.692, 13.332], [0.41, 2.664, 19.442], [1.802, 10.057, 14.35], [9.205, 6.801, 21.122], [7.468, 9.641, 23.143], [7.594, 2.771, 19.53], [3.943, 5.392, 18.931], [6.136, 7.693, 17.472], [2.213, 5.552, 22.71], [7.472, 7.958, 19.552], [7.458, 2.958, 21.635], [3.989, 2.712, 19.427], [7.432, 9.284, 17.977], [9.211, 5.552, 22.712], [4.052, 7.924, 19.372], [5.6, 10.218, 17.449], [5.716, 0.29, 22.726], [2.217, 1.548, 21.146], [3.213, 6.706, 14.965], [9.214, 9.329, 21.32], [2.217, 0.29, 22.724], [7.579, 9.179, 15.838], [2.17, 1.443, 19.023], [3.772, 9.212, 17.76], [4.035, 2.926, 15.561], [5.224, 2.412, 13.701], [9.008, 4.134, 12.785], [2.891, 5.4, 16.487], [5.73, 9.266, 15.184], [9.113, 0.732, 15.432], [0.576, 5.472, 18.685], [9.032, 7.779, 17.52], [7.491, 5.394, 19.313], [8.957, 2.534, 17.233], [6.383, 4.328, 13.998], [0.891, 2.778, 13.106], [7.619, 6.833, 16.314], [3.448, 10.236, 13.268], [2.226, 10.533, 17.277], [2.621, 1.38, 15.612], [0.419, 4.005, 16.76], [7.384, 4.581, 10.62], [2.066, 7.964, 17.664], [7.251, 0.818, 13.87], [3.457, 5.285, 13.539]]}, "notes_on_the_results": {"known_limit": "Where our DFT code holds a lanthanide's 4f shell in the core, it uses pslibrary's PAW files with an added f projector. That projector was set by agreement with VASP, so a repeat in VASP isn't wholly independent. "}, "run_times": ["melt and quench of 2 cells with the learned potential PET-MAD, 64 runs (164 atoms): 2,202 to 6,378 s each on 4 vCPUs (AMD EPYC, Intel Xeon).", "r²SCAN relaxation in our DFT code, 128 runs (164 atoms): 132 to 704 s each on 16 vCPUs (AMD EPYC, Intel Xeon).", "HSE06 single point in our DFT code, 4 runs (164 atoms): 435 to 778 s each on 16 vCPUs (AMD EPYC)."]}